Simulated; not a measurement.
{"formula": "Ca3RuO6", "space_group": "R-3", "property": "surface energy and work function", "of": {"face": "(1 0 -1 1)", "terminations": ["CaO, with O at 0.15 Å beneath it as cut", "O, with Ca at 0.17 Å beneath it as cut"]}, "method": {"name": "r²SCAN on a slab", "program": "dft", "known_error": "In our r²SCAN tests on four faces of Fe and Ni, work functions were 0.25 to 1.0 eV too low, and Fe's mean surface energy matched measurement; other magnets' are untested."}, "notes": ["The slab was started in the crystal's magnetic order, and no other was tried at the face.", "The surface stress is rough: in our test on one face of a metal, it went from 0.8 to 1.9 N/m with the mesh and the thickness.", "The moments are sizes, for each element's outermost atoms, however deep those lie. Each is within a sphere whose radius is about 0.4 of its atom's shortest bond, so a change in that bond at the face changes the value by that alone.", "The cut breaks 14.3 Ca–O (2.30 to 2.41 Å) and 2.4 Ru–O (1.92 Å) bonds per nm², for the two new faces together.", "The slab's two sides differ, so its energy and stress are their means, and any pair of numbers is in the order of the terminations.", "The slab is bare and stoichiometric. A learned potential (PET-OMat) chose its cut and starting positions, from which r²SCAN relaxed it, with its middle held. A reconstruction may have been missed, and no other thickness was tried.", "The remaining notes are on the crystal's structure and ground state.", "Without a U, r²SCAN can turn an insulating oxide or halide with moments into a metal.", "r²SCAN can give a metal moments that are too large, or that the real one lacks, and can choose the wrong order."], "caution": "Some of these results are doubtful; see the notes after them.", "structure": {"cell": {"a": 9.33, "c": 10.862}, "sites": [["Ca", "18f", 0.0423, 0.2693, 0.2023], ["Ru", "3a", 0, 0, 0], ["Ru", "3b", 0, 0, 0.5], ["O", "18f", 0.0265, 0.1843, 0.4032], ["O", "18f", 0.027, 0.1791, 0.8964]], "relaxed_in": "r²SCAN", "starting_structure": "a calculated one from the Open Quantum Materials Database", "slab": {"atoms": 40, "thickness_A": 13.0, "surface_cell": {"a": 6.49, "b": 6.49, "gamma": 91.9}}}, "values": {"mean_surface_energy_J_per_m2": 0.99, "work_function_eV": [4.32, 4.59], "mean_tensile_surface_stress_averaged_over_directions_N_per_m": -0.3, "outer_atoms_move_out_from_slab_middle_A": [{"O": -0.15, "Ca": -0.21}, {"O": -0.14}], "moment_within_spheres_of_topmost_atoms_μB": [{"Ru": 0.87}, {"Ru": 0.53}], "their_moment_within_spheres_in_the_crystal_μB": [{"Ru": 1.17}, {"Ru": 1.05}]}, "ground_state": {"method": "r²SCAN", "program": "dft", "energy_above_hull_meV_per_atom": 10, "magnetic_order": "ferromagnetic"}, "notes_on_the_results": {"notes": ["Relaxing moves O atoms by up to 1.1 Å, so the values are of a face that has rearranged, and may no longer end as it was cut.", "Another cut of this face gives 0.97 J/m², as the mean of its two sides.", "The remaining notes are on the crystal's structure and ground state.", "The Ru ions lie on a symmetry axis and, by a rough count from the net moment, may have their d level partly filled. Uniform strains that split it led to no clearly lower state, but no run started from a Jahn–Teller distortion that alternates from ion to ion. So r²SCAN could have missed a gap that needs such a distortion, or an order of the orbitals or charges.", "The ground state leaves out spin–orbit coupling, which is strong on Ru, and can change or remove the moments, and with them the order and any gap."]}, "run_times": {"this_property": ["The learned potential PET-OMat, first guess at the structure, which DFT may not use (20 atoms): 12 s on 4 vCPUs (AMD EPYC).", "The learned potential PET-OMat, screening and relaxations of candidate slabs, 4 runs: from 52 s (at most 96 atoms, 1 face) to 6.0 min (at most 96 atoms, 12 faces) on 16 vCPUs, summing to 14 min.", "r²SCAN relaxation in a fixed cell, 4 runs (spin-polarised, cell with vacuum): from 3.8 min (40 atoms, 36 k-points, 6 steps) to 12 min (120 atoms, 12 k-points, 11 steps) on 16 vCPUs (AMD EPYC), summing to 28 min.", "r²SCAN single point, 7 runs (spin-polarised): from 93 s (20 atoms, 864 k-points) to 9.8 min (120 atoms, 27 k-points, cell with vacuum) on 16 vCPUs (AMD EPYC), summing to 38 min.", "Together these used 21 vCPU-hours.", "These runs were for 4 cuts of its faces together."]}}